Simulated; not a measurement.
{"formula": "Rb4MgBr6", "space_group": "R-3c", "property": "relaxed structure and formation energy", "method": {"name": "r²SCAN+rVV10", "program": "dft"}, "notes": ["A learned potential took the relaxation's first steps, and DFT finished it. No distortion of lower symmetry was looked for, except any that an order of spins or orbitals brings, so the crystal may be unstable against one.", "The hull is built from a list of measured and predicted phases of these elements, in the same method. Most of those were relaxed by a learned potential and then loosely by DFT, which in a few left the potential's cell as it was.", "A label such as Rb1 counts that element's sites, in the structure's order.", "The formation energy is relative to bcc Rb, hcp Mg and solid Br₂.", "Our list of phases has no other structure of this formula, so none was compared.", "The gap of a halide in r²SCAN+rVV10 is typically 25 to 35% too narrow, by our tests."], "structure": {"cell": {"a": 12.833, "c": 16.159}, "sites": [["Rb", "6a", 0, 0, 0.25], ["Rb", "18e", 0.3724, 0, 0.25], ["Mg", "6b", 0, 0, 0], ["Br", "36f", 0.0273, 0.1852, 0.4031]], "relaxed_in": "r²SCAN+rVV10", "before_relaxation": {"source": "a calculated one from the Alexandria database", "space_group": "R-3c", "cell": {"a": 13.217, "c": 16.516}, "sites": [["Rb", "6a", 0, 0, 0.25], ["Rb", "18e", 0.3736, 0, 0.25], ["Mg", "6b", 0, 0, 0], ["Br", "36f", 0.0276, 0.1822, 0.4041]]}}, "values": {"formation_energy_eV_per_atom": -1.931, "energy_above_hull_meV_per_atom": 0, "cohesive_energy_eV_per_atom": 3.21, "band_gap_eV": 4.65, "gap_is_direct": false, "least_direct_gap_eV": 4.68, "density_g_per_cm3": 3.66, "volume_Å3_per_atom": 34.92, "magnetic_order": "none", "dimensions_of_bonding": 3, "is_polar": false, "nearest_neighbours_Å": {"Mg–Br": 2.72, "Rb–Br": 3.33}, "neighbours": {"Rb1": "6 Br at 3.33 Å [distorted RbBr₆ trigonal prism]", "Rb2": "8 Br (2 at 3.44, 2 at 3.45 and 4 at 3.59 Å)", "Mg": "6 Br at 2.72 Å [MgBr₆ octahedron]", "Br": "1 Mg at 2.72 Å and 5 Rb at 3.33 to 3.59 Å"}, "lowest_mixture_of_other_formulas": [{"formula": "RbBr", "space_group": "Pm-3m", "share_of_atoms": 0.545, "formation_energy_eV_per_atom": -1.985, "structure_is_from": "the Materials Project"}, {"formula": "RbMgBr3", "space_group": "P6_3/mmc", "share_of_atoms": 0.455, "formation_energy_eV_per_atom": -1.848, "structure_is_by_analogy": true}], "energy_above_that_mixture_meV_per_atom": -9}, "notes_on_the_results": {"notes": ["The RbBr in the mixture lies 3 meV per atom below its usual form, which is in space group Fm-3m (COD 9009737).", "The relaxed crystal is itself among the listed phases, one from Alexandria.", "No moments survive from a start with parallel spins.", "The band gap is indirect, from the zone-boundary point k = (0, 0.5, 1) to Γ. The least direct gap lies at Γ. Here k is in the reciprocal axes of the conventional cell."], "on_the_method": {"known_error": "On compounds with a large volume per atom in our tests, it missed measured formation enthalpies by 0.06 eV per atom and volumes by 1.7% on average. Its competing phases and elements may have used any of our builds. Put on one zero, their energies agreed within 0.13 meV per atom in nine of ten, but about one magnetic run in fifty ended in another state."}}, "run_times": {"relaxation_and_ground_state": ["The learned potential PET-MAD, first guess at the structure, which DFT may not use (22 atoms): 12 s on 4 vCPUs (AMD EPYC).", "r²SCAN+rVV10 single point, 2 runs (22 atoms): 10 s (3×3×3 k-mesh, spin-polarised) and 10 s (54 k-points) on 16 vCPUs (Intel Xeon).", "r²SCAN+rVV10 relaxation (22 atoms, 3×3×3 k-mesh, 5 steps): 18 s on 16 vCPUs (Intel Xeon).", "r²SCAN+rVV10 single point with band energies, 2 runs (22 atoms, 3×3×3 k-mesh): 13 s (bands at 16 k-points) and 20 s (bands at 25 k-points) on 16 vCPUs (Intel Xeon).", "Together these used 20 vCPU-minutes."]}}